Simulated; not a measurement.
{"material": "amorphous Ti₃₉Al₃₀W₂₅Ta₆", "family": "amorphous metals", "design": {"base": "Ti", "second": "Ta", "second_percent": 6, "third": "W", "third_percent": 25, "fourth": "Al", "fourth_percent": 30}, "nominal_atomic_percent": {"Al": 30.0, "Ta": 6.0, "Ti": 39.0, "W": 25.0}, "method": "One cell of this glass, which learned potentials quenched from the melt and DFT then relaxed. One cell's values scatter about the glass's. So fast a quench leaves more disorder than a real glass has, and the composition may really crystallise or unmix. VASP then calculated the cells in r²SCAN at one k-point, without spin. A cell counts as relaxed if no force is over 0.15 eV/Å. For the moduli, our DFT code relaxed the atoms of this cell further, to a tolerance of 0.01 eV/Å, in r²SCAN at one k-point, at VASP's volume and with spin treated as in VASP. No atom moved by more than 0.03 Å. Our DFT code then relaxed the atoms again under each of six strains, at ±1%. A cell gives no moduli if an atom then moves by over 0.15 Å. One k-point is coarse for a metal, so a finer mesh could move the moduli either way. The moduli are Voigt's averages, an upper bound. Neighbours are counted within the mean of their solid-angle shells, and their means are over the atoms. The mean bond length is over all those pairs. The check against measurements used each kind of bond's median instead, and not this mean. The formation energy is from the elements' crystals and molecules, whose runs had their own cutoff and k-meshes, with no correction.", "check_against_measurements": {"summary": "Against measurements on amorphous metals, this method's mean error, and its root-mean-square error in a change, were: density 3% high and 9% (31 cases); Young's modulus 9% low and 17% (58 cases, and 2 with no value). Over amorphous materials of all sorts, they were 1% high and 2% for 50 bond lengths, and 1% high and 13% for 53 coordination numbers. No formation energy or thermal conductivity was compared. Magnetisations were compared almost only for alloys rich in Fe, Co and Ni. The spins start parallel, so a dilute alloy can keep a moment here and really be no ferromagnet, as Co₄₅Y₅₅ did, with 0.12 T. Moduli for which DFT relaxed the atoms under strain, as here, weren't compared with measurements. In those that were, a learned potential proposed how the atoms shift, which relaxes them less fully, and so gives stiffer values. So this record's method is probably further below measured moduli, on average, than that comparison shows.", "properties": {"density": {"bar": "missed, with an error in a change of 9%, against a bar of 5.5% and 80% for predicting no change", "least_change_taken_as_resolved": "10%"}, "Young's modulus": {"bar": "unchecked", "least_change_taken_as_resolved": "22%"}}}, "atoms_in_the_cell": {"Al": 30, "Ta": 6, "Ti": 39, "W": 25}, "density_g_per_cm3": 8.422, "youngs_modulus_gpa": 132.404, "mean_coordination": 12.38, "mean_bond_length_angstrom": 2.898, "formation_energy_ev_per_atom": -0.028, "bulk_modulus_gpa": 144.833, "shear_modulus_gpa": 49.125, "failures": [], "structure_from_the_learned_potential": {"cubic_cell_side_angstrom": 11.83, "positions_angstrom": {"Al": [[6.138, 6.857, 0.605], [6.693, 2.832, 1.855], [9.039, 1.759, 4.428], [1.466, 5.581, 7.616], [2.574, 0.563, 6.873], [1.756, 11.042, 10.3], [4.317, 7.718, 3.982], [1.817, 7.823, 4.361], [2.498, 4.304, 2.914], [6.697, 10.956, 0.672], [0.782, 10.633, 6.466], [10.726, 4.991, 0.008], [7.789, 11.551, 5.88], [4.021, 3.026, 1.012], [11.728, 9.209, 11.279], [3.659, 11.597, 0.198], [0.084, 9.727, 8.761], [2.237, 2.724, 5.125], [11.626, 3.444, 6.991], [9.479, 3.227, 2.255], [0.489, 8.442, 2.047], [5.978, 8.459, 5.868], [4.019, 3.317, 10.081], [10.228, 9.62, 2.85], [0.772, 11.292, 0.971], [9.519, 9.032, 9.817], [4.425, 8.332, 10.666], [9.921, 8.612, 7.132], [5.891, 6.362, 9.871], [0.109, 3.042, 3.151]], "Ta": [[4.609, 2.528, 6.724], [5.202, 5.25, 2.52], [3.664, 0.393, 4.486], [8.366, 9.086, 4.724], [5.136, 11.212, 6.801], [2.154, 1.446, 2.352]], "Ti": [[5.15, 0.632, 2.276], [2.714, 6.88, 1.958], [11.061, 7.878, 4.777], [0.75, 5.256, 5.033], [11.232, 6.805, 9.531], [10.659, 6.001, 6.994], [2.99, 9.936, 8.241], [6.004, 1.522, 11.105], [7.405, 3.564, 6.29], [4.057, 5.253, 8.225], [3.416, 5.085, 5.256], [5.83, 10.273, 3.843], [5.648, 5.71, 5.8], [0.023, 1.261, 5.323], [8.522, 6.003, 10.523], [6.849, 0.914, 8.15], [1.798, 1.822, 10.976], [9.045, 1.748, 9.72], [3.843, 0.828, 9.127], [11.296, 3.333, 9.752], [9.691, 11.376, 7.98], [3.587, 5.726, 11.541], [8.193, 5.452, 1.481], [8.268, 6.401, 5.674], [10.286, 11.005, 5.165], [0.869, 10.725, 3.793], [6.675, 3.797, 9.01], [10.022, 4.293, 4.859], [7.1, 8.755, 10.8], [4.931, 9.047, 1.364], [0.347, 0.863, 8.386], [7.444, 9.74, 7.892], [7.719, 6.864, 8.105], [9.49, 10.456, 0.479], [0.055, 5.7, 2.382], [2.092, 7.598, 9.369], [3.025, 10.099, 2.66], [9.438, 6.732, 3.274], [8.516, 1.097, 0.668]], "W": [[10.695, 0.56, 2.673], [7.979, 11.246, 10.182], [3.307, 9.779, 5.562], [0.794, 8.016, 6.847], [2.433, 8.971, 0.193], [2.242, 2.996, 8.065], [4.603, 2.954, 3.795], [3.371, 7.34, 6.641], [1.6, 4.825, 10.124], [9.999, 7.59, 0.611], [10.949, 11.785, 10.533], [7.5, 4.389, 3.885], [7.868, 8.764, 1.773], [8.19, 11.375, 3.055], [8.497, 3.524, 11.519], [1.291, 3.811, 0.649], [9.409, 1.966, 7.054], [9.148, 4.264, 8.362], [11.094, 2.054, 0.424], [6.033, 4.363, 11.551], [5.105, 8.372, 8.239], [0.871, 6.797, 11.827], [5.42, 10.738, 9.89], [6.795, 7.238, 3.495], [6.348, 1.443, 4.695]]}}, "structure_relaxed_by_dft": {"cubic_cell_side_angstrom": 11.812, "positions_angstrom": {"Al": [[6.036, 6.848, 0.64], [6.706, 2.794, 1.878], [8.954, 1.784, 4.297], [1.402, 5.608, 7.622], [2.603, 0.59, 6.936], [1.736, 11.088, 10.289], [4.282, 7.735, 4.023], [1.765, 7.867, 4.336], [2.513, 4.338, 2.906], [6.733, 10.929, 0.655], [0.833, 10.673, 6.455], [10.675, 4.99, 0.032], [7.795, 11.481, 5.898], [4.03, 2.943, 1.003], [11.75, 9.185, 11.222], [3.663, 11.664, 0.195], [0.066, 9.75, 8.725], [2.221, 2.755, 5.138], [11.614, 3.432, 6.9], [9.557, 3.366, 2.217], [0.501, 8.431, 2.011], [5.967, 8.441, 5.896], [4.103, 3.304, 10.01], [10.214, 9.571, 2.851], [0.743, 11.287, 0.946], [9.514, 9.046, 9.813], [4.408, 8.215, 10.694], [9.869, 8.594, 7.137], [5.919, 6.312, 9.888], [0.139, 3.065, 3.17]], "Ta": [[4.619, 2.54, 6.776], [5.18, 5.208, 2.523], [3.622, 0.412, 4.512], [8.337, 9.011, 4.688], [5.123, 11.199, 6.836], [2.136, 1.415, 2.37]], "Ti": [[5.162, 0.584, 2.296], [2.77, 6.948, 1.957], [10.976, 7.831, 4.776], [0.754, 5.345, 5.059], [11.207, 6.786, 9.5], [10.572, 5.966, 6.996], [2.984, 9.868, 8.294], [6.046, 1.52, 11.076], [7.329, 3.487, 6.19], [3.995, 5.32, 8.255], [3.444, 5.085, 5.26], [5.757, 10.258, 3.91], [5.634, 5.709, 5.915], [0.031, 1.241, 5.252], [8.557, 5.88, 10.389], [6.864, 0.971, 8.129], [1.846, 1.909, 10.911], [9.116, 1.771, 9.669], [3.917, 0.787, 9.157], [11.302, 3.527, 9.657], [9.68, 11.404, 7.97], [3.579, 5.609, 11.621], [8.134, 5.468, 1.372], [8.202, 6.319, 5.608], [10.302, 10.94, 5.185], [0.832, 10.698, 3.749], [6.638, 3.791, 8.942], [9.986, 4.277, 4.846], [7.098, 8.704, 10.811], [4.944, 9.075, 1.345], [0.35, 0.955, 8.383], [7.402, 9.711, 7.946], [7.599, 6.861, 8.005], [9.473, 10.378, 0.461], [0.09, 5.706, 2.357], [2.048, 7.576, 9.426], [3.059, 10.177, 2.664], [9.402, 6.671, 3.204], [8.582, 1.067, 0.772]], "W": [[10.725, 0.537, 2.702], [7.973, 11.257, 10.155], [3.288, 9.768, 5.578], [0.758, 8.045, 6.833], [2.46, 9.057, 0.199], [2.214, 3.037, 8.083], [4.615, 2.94, 3.836], [3.323, 7.348, 6.629], [1.659, 4.819, 10.09], [9.992, 7.586, 0.563], [10.912, 11.798, 10.507], [7.5, 4.416, 3.825], [7.829, 8.742, 1.799], [8.167, 11.299, 3.045], [8.495, 3.452, 11.501], [1.265, 3.809, 0.677], [9.392, 1.938, 6.896], [9.121, 4.145, 8.298], [11.116, 2.031, 0.404], [6.037, 4.332, 11.541], [5.129, 8.29, 8.267], [0.903, 6.771, 11.805], [5.397, 10.641, 9.949], [6.719, 7.209, 3.49], [6.322, 1.313, 4.701]]}}, "run_times": ["melt and quench on the learned potential PET-MAD-S 1.6, 6 runs (100 atoms): 3,470 to 8,912 s each on 4 vCPUs (Intel Xeon).", "tight r²SCAN relaxation in our DFT code, 6 runs (100 atoms): 35 to 86 s each on 16 vCPUs (AMD EPYC, Intel Xeon).", "r²SCAN relaxations in our DFT code at a strain of each sign, 25 runs (100 atoms): 44 to 237 s each on 16 vCPUs (AMD EPYC, Intel Xeon)."]}